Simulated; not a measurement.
{"material": "amorphous Ta₀.₇Sc₀.₃O₂.₂ on GaN", "family": "amorphous insulators on GaN and silicon carbide", "design": {"channel": "GaN", "host": "Ta", "guest": "Sc", "share": 0.3, "nitrogen": 0}, "what": "one cell of amorphous Ta₀.₇Sc₀.₃O₂.₂", "formula": "Sc9Ta21O66", "method": "Quenched from the melt with the learned potential PET-MAD, which also gave the vibrations, and relaxed with its cell in r²SCAN (our DFT code). The gap with vibrations is from one snapshot, so its difference from the gap at rest is noisy. A gap is at Γ. It passes over one filled level for every 20 anions, and up to as many empty ones that are spread over fewer than ten atoms. The optical permittivity is from r²SCAN in VASP.", "check_against_measurements": {"summary": "Barriers for holes were compared with 18 photoemission values from three groups, mostly of simple oxides on GaN. A change of insulator within one group's values was 0.63 eV off, against 1.03 eV for predicting no change, but among the metal oxides alone it was hardly better than predicting no change. Barriers for electrons failed the same check (1.6 eV off, no better than no change), and oxynitrides, the interface's own dipole and the other properties are unchecked.", "properties": {"barrier for holes": {"bar": "missed, with an error in a change of 0.63 eV, where 0.5 was allowed and predicting no change gives 1.03", "least_change_taken_as_resolved": "0.65 eV"}}, "failed": {"barrier for electrons": "an error in a change of 1.63 eV, against a bar of 0.50 and 1.60 for predicting no change"}}, "known_limit": "Against 12 measured cases on GaN and SiC, ten of this method's conduction edges were within about 0.8 eV, as often high as low. MgO's was about 3 eV too low, and that of an oxide of Al and Ti 1.5 eV too high. So a change in the barrier for electrons between insulators was no better than predicting none.", "caveats": ["By our own rule, a cell is partly crystallised if its cations' strongest Bragg peak is over half a perfect crystal's. Glassy ones have 0.15 to 0.4 of it, and some lie between.", "The hybrid's gaps of these glasses can miss those of real films by about 2 eV either way. Silica's is 9.9 eV against a measured 8.9 (Afanas'ev and Stesmans, 2000), and MgO's barriers on GaN are 2.3 eV for holes and 0.1 for electrons, against a measured 1.2 and 2.8 (Supardan and colleagues, 2019)."], "quench_ps": 14.1, "partly_crystallised": false, "density_g_cm3": 6.216, "optical_permittivity_zz": 3.801, "gap_ev": {"r2scan": 3.92, "hse06": 5.002, "dielectric_dependent_pbe0": 5.895, "dielectric_dependent_pbe0_with_vibrations": 5.771}, "cations": {"Sc": {"anions_around": 5.778, "median_bond_angstrom": 2.116}, "Ta": {"anions_around": 5.762, "median_bond_angstrom": 1.968}}, "largest_force_left_ev_angstrom": 0.056, "structure_from_learned_potential": {"lattice_angstrom": [[11.198, 0.0, 0.0], [0.0, 11.198, 0.0], [0.0, 0.0, 11.198]], "sites_fractional": [["Ta", 0.5299, 0.6557, 0.9898], ["Sc", 0.803, 0.0928, 0.8719], ["O", 0.4329, 0.9926, 0.9139], ["Sc", 0.6327, 0.9591, 0.0618], ["O", 0.2612, 0.3715, 0.5464], ["O", 0.2382, 0.1563, 0.1528], ["O", 0.8758, 0.7906, 0.3357], ["Ta", 0.1792, 0.0107, 0.2284], ["O", 0.4349, 0.2591, 0.1678], ["O", 0.458, 0.2112, 0.9126], ["O", 0.5692, 0.7831, 0.6605], ["O", 0.6104, 0.7858, 0.056], ["Ta", 0.5483, 0.0992, 0.7956], ["O", 0.0334, 0.9527, 0.166], ["O", 0.6588, 0.891, 0.4427], ["O", 0.287, 0.3116, 0.0046], ["O", 0.9773, 0.3254, 0.3623], ["O", 0.1142, 0.6995, 0.1224], ["O", 0.4979, 0.042, 0.1382], ["O", 0.8784, 0.9515, 0.5192], ["Sc", 0.5799, 0.3807, 0.5577], ["O", 0.6971, 0.111, 0.4071], ["Ta", 0.9505, 0.0467, 0.6471], ["O", 0.8686, 0.7378, 0.0951], ["Ta", 0.1542, 0.5825, 0.2233], ["O", 0.2008, 0.4656, 0.8612], ["Ta", 0.1851, 0.4683, 0.6961], ["O", 0.7047, 0.6282, 0.3093], ["O", 0.0519, 0.3773, 0.624], ["O", 0.7803, 0.3158, 0.2693], ["Sc", 0.8928, 0.3318, 0.6726], ["Ta", 0.8213, 0.6368, 0.8008], ["Ta", 0.8553, 0.6512, 0.231], ["Ta", 0.2702, 0.9718, 0.6188], ["O", 0.2063, 0.6576, 0.3654], ["O", 0.9903, 0.5636, 0.2943], ["O", 0.3567, 0.5092, 0.7156], ["Ta", 0.887, 0.0703, 0.1284], ["O", 0.2572, 0.2831, 0.7575], ["O", 0.1295, 0.094, 0.3561], ["O", 0.8363, 0.9661, 0.7381], ["Ta", 0.3095, 0.7767, 0.4245], ["Ta", 0.8181, 0.2299, 0.4047], ["Ta", 0.799, 0.9377, 0.3643], ["O", 0.7502, 0.1212, 0.0473], ["O", 0.3895, 0.938, 0.4981], ["O", 0.4789, 0.2189, 0.5018], ["Ta", 0.2906, 0.3388, 0.1811], ["O", 0.6792, 0.2019, 0.7971], ["O", 0.1902, 0.8414, 0.5356], ["O", 0.9544, 0.2291, 0.1171], ["O", 0.2296, 0.3117, 0.3307], ["O", 0.9435, 0.18, 0.5329], ["Ta", 0.4751, 0.6491, 0.6838], ["Ta", 0.5444, 0.5843, 0.2969], ["O", 0.9549, 0.7294, 0.8563], ["O", 0.5883, 0.5353, 0.6412], ["O", 0.6761, 0.6369, 0.8868], ["O", 0.3105, 0.5109, 0.1966], ["O", 0.9291, 0.1758, 0.7619], ["O", 0.5303, 0.4577, 0.3997], ["Sc", 0.5426, 0.0484, 0.483], ["O", 0.2909, 0.867, 0.7515], ["Ta", 0.3851, 0.1233, 0.051], ["Ta", 0.347, 0.2434, 0.616], ["O", 0.8453, 0.4991, 0.1364], ["O", 0.4519, 0.7158, 0.3369], ["O", 0.8602, 0.4799, 0.767], ["O", 0.8033, 0.7162, 0.6613], ["O", 0.4773, 0.3128, 0.7109], ["O", 0.3821, 0.7438, 0.0477], ["O", 0.0899, 0.9663, 0.6919], ["O", 0.6492, 0.9908, 0.8804], ["O", 0.2144, 0.1304, 0.5669], ["O", 0.469, 0.4925, 0.9275], ["Ta", 0.9402, 0.3765, 0.2016], ["Sc", 0.008, 0.8203, 0.0188], ["Sc", 0.12, 0.2598, 0.4585], ["O", 0.4408, 0.7173, 0.8453], ["O", 0.7636, 0.9501, 0.1932], ["O", 0.609, 0.0311, 0.6428], ["O", 0.272, 0.8889, 0.2952], ["O", 0.1265, 0.623, 0.677], ["O", 0.3736, 0.6852, 0.556], ["O", 0.3918, 0.0799, 0.6953], ["Ta", 0.3671, 0.3767, 0.8659], ["Sc", 0.1095, 0.78, 0.747], ["O", 0.8924, 0.0873, 0.3103], ["Sc", 0.7131, 0.8715, 0.6252], ["O", 0.9241, 0.9881, 0.9809], ["Ta", 0.3273, 0.8535, 0.9346], ["O", 0.7562, 0.3267, 0.5367], ["O", 0.1032, 0.4221, 0.1562], ["O", 0.5433, 0.5575, 0.1337], ["O", 0.1613, 0.812, 0.9177], ["O", 0.2726, 0.9731, 0.0545]]}, "structure_after_r2scan": {"lattice_angstrom": [[11.357, 0.056, 0.224], [0.056, 10.812, -0.068], [0.224, -0.068, 11.45]], "sites_fractional": [["Ta", 0.5237, 0.653, 0.996], ["Sc", 0.7977, 0.0902, 0.8785], ["O", 0.4187, 0.9946, 0.8994], ["Sc", 0.6339, 0.9595, 0.0736], ["O", 0.2698, 0.378, 0.55], ["O", 0.2416, 0.1566, 0.1592], ["O", 0.8944, 0.7984, 0.3275], ["Ta", 0.1763, 0.0076, 0.2246], ["O", 0.4334, 0.2711, 0.1496], ["O", 0.4526, 0.2141, 0.9011], ["O", 0.5598, 0.796, 0.658], ["O", 0.5969, 0.7836, 0.0718], ["Ta", 0.5509, 0.0929, 0.7972], ["O", 0.0323, 0.9575, 0.159], ["O", 0.664, 0.884, 0.4499], ["O", 0.2791, 0.2994, 0.9999], ["O", 0.9835, 0.3169, 0.3675], ["O", 0.0702, 0.698, 0.1411], ["O", 0.4885, 0.0441, 0.1209], ["O", 0.8758, 0.9448, 0.5245], ["Sc", 0.5848, 0.3856, 0.5537], ["O", 0.7052, 0.1111, 0.422], ["Ta", 0.9469, 0.0398, 0.6507], ["O", 0.8548, 0.753, 0.0832], ["Ta", 0.1445, 0.5812, 0.2292], ["O", 0.1924, 0.4619, 0.8607], ["Ta", 0.1844, 0.4632, 0.698], ["O", 0.7219, 0.643, 0.2885], ["O", 0.0566, 0.3717, 0.6258], ["O", 0.7862, 0.327, 0.286], ["Sc", 0.8947, 0.3313, 0.6737], ["Ta", 0.819, 0.6359, 0.8138], ["Ta", 0.8746, 0.6633, 0.2154], ["Ta", 0.2729, 0.9668, 0.6122], ["O", 0.2091, 0.6497, 0.3645], ["O", 0.9859, 0.5502, 0.3031], ["O", 0.3519, 0.5171, 0.7244], ["Ta", 0.8825, 0.0691, 0.1325], ["O", 0.2599, 0.2782, 0.7526], ["O", 0.1306, 0.0937, 0.3543], ["O", 0.8351, 0.9564, 0.7433], ["Ta", 0.3161, 0.7726, 0.4153], ["Ta", 0.8267, 0.233, 0.415], ["Ta", 0.8023, 0.939, 0.3707], ["O", 0.7494, 0.1221, 0.0522], ["O", 0.3937, 0.9331, 0.4883], ["O", 0.4892, 0.2231, 0.5], ["Ta", 0.2882, 0.3435, 0.175], ["O", 0.6747, 0.2013, 0.8083], ["O", 0.1952, 0.8428, 0.5256], ["O", 0.9535, 0.2277, 0.123], ["O", 0.2368, 0.328, 0.3306], ["O", 0.9427, 0.177, 0.5397], ["Ta", 0.4661, 0.6577, 0.6802], ["Ta", 0.5661, 0.5905, 0.2889], ["O", 0.953, 0.733, 0.8556], ["O", 0.5816, 0.5426, 0.6422], ["O", 0.6718, 0.6355, 0.8971], ["O", 0.2967, 0.5225, 0.1728], ["O", 0.9214, 0.1736, 0.7641], ["O", 0.5535, 0.4681, 0.3971], ["Sc", 0.5483, 0.0417, 0.4985], ["O", 0.2873, 0.8575, 0.7443], ["Ta", 0.3761, 0.1244, 0.0381], ["Ta", 0.356, 0.2442, 0.6127], ["O", 0.8631, 0.5031, 0.1301], ["O", 0.4614, 0.7186, 0.3289], ["O", 0.8629, 0.4753, 0.7812], ["O", 0.7947, 0.7032, 0.6737], ["O", 0.4763, 0.3197, 0.7064], ["O", 0.3732, 0.7412, 0.0443], ["O", 0.0901, 0.965, 0.6885], ["O", 0.6429, 0.9853, 0.8902], ["O", 0.2245, 0.1303, 0.561], ["O", 0.455, 0.4914, 0.9345], ["Ta", 0.9414, 0.3783, 0.2121], ["Sc", 0.0035, 0.8233, 0.0139], ["Sc", 0.1299, 0.2616, 0.456], ["O", 0.4451, 0.722, 0.8469], ["O", 0.7571, 0.9558, 0.2057], ["O", 0.6252, 0.0341, 0.6487], ["O", 0.2683, 0.882, 0.2877], ["O", 0.1236, 0.6207, 0.6744], ["O", 0.3758, 0.6832, 0.5471], ["O", 0.4045, 0.0729, 0.6779], ["Ta", 0.3601, 0.3776, 0.8632], ["Sc", 0.1075, 0.7789, 0.7518], ["O", 0.8951, 0.087, 0.3136], ["Sc", 0.7168, 0.8641, 0.6273], ["O", 0.9213, 0.9902, 0.9814], ["Ta", 0.3234, 0.8465, 0.9265], ["O", 0.7612, 0.3344, 0.5449], ["O", 0.1049, 0.414, 0.1611], ["O", 0.5434, 0.548, 0.1341], ["O", 0.1606, 0.801, 0.9185], ["O", 0.2652, 0.973, 0.0471]]}, "run_times": ["r²SCAN and HSE06 on the channel's crystal in our DFT code (4 atoms): 11 s on 16 vCPUs (Intel Xeon).", "melt, quench and vibrations of the glass with PET-MAD, 6 runs (96 atoms): 1,505 to 1,688 s each on 4 vCPUs (AMD EPYC).", "r²SCAN relaxation of the glass in our DFT code, 6 runs (96 atoms): 323 to 549 s each on 16 vCPUs (Intel Xeon).", "levels of the glass in our DFT code, once with HSE06 and twice with dielectric-dependent PBE0, 6 runs (96 atoms): 288 to 812 s each on 16 vCPUs (Intel Xeon).", "melt and quench of the insulator on the channel with PET-MAD, 10 runs (286 atoms): 1,160 to 1,697 s each on 16 vCPUs (AMD EPYC).", "r²SCAN relaxation of the stack in our DFT code, 10 runs (376 atoms): 507 to 1,589 s each on 16 vCPUs (Intel Xeon)."]}